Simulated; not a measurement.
{"formula": "Zr2Ru", "space_group": "I4/mmm", "property": "plasma frequency and Fermi velocity", "method": {"name": "r²SCAN", "program": "The DFT code and BoltzTraP2 26.3.1", "known_error": "In our tests on 28 metals, its plasma frequencies missed the measured ones by 13% in the median and were mostly too high, most of all in the magnets Fe and FeSn, at 1.7 and 2.6 times the measured."}, "notes": ["BoltzTraP2 interpolated the bands from 759 irreducible k-points. The sums over the Fermi surface are at 300 K, without spin–orbit coupling. The plasma frequency is Drude's, unscreened. All electrons are taken to have one mean free path λ, which isn't calculated. Correlations that make electrons heavier are left out."], "caution": "The crystal's structure or ground state is in some doubt; see the notes after the results.", "structure": {"cell": {"a": 3.289, "c": 10.577}, "sites": [["Zr", "4e", 0, 0, 0.3482], ["Ru", "2a", 0, 0, 0]], "relaxed_in": "r²SCAN", "starting_structure": "a calculated one from the Open Quantum Materials Database"}, "values": {"plasma_frequency_eV": 4.54, "rms_fermi_velocity_1e5_m_per_s": 4.02, "resistivity_times_mean_free_path_1e-16_ohm_m2": 10.4, "lowest_plasma_frequency_eV": 3.11, "highest_plasma_frequency_eV": 5.11, "resistivity_times_mean_free_path_along_best_axis_1e-16_ohm_m2": 8.34, "resistivity_times_mean_free_path_along_worst_axis_1e-16_ohm_m2": 20.6}, "ground_state": {"method": "r²SCAN", "program": "dft", "energy_above_hull_meV_per_atom": 41, "magnetic_order": "none"}, "notes_on_the_results": {"notes": ["The plasma frequency is 5.11 eV in the ab plane and 3.11 along c, with a root mean square of 4.54. On their own k-mesh, these sums have 0.93 states per eV and atom at the Fermi level.", "The resistivity times λ is 8.34 × 10⁻¹⁶ Ω m² in the ab plane and 20.6 along c, with a harmonic mean of 10.4.", "The remaining notes are on the crystal's structure and ground state.", "Another structure of this formula, one from Alexandria in space group P4/mmm, lies 19 meV per atom below the crystal."]}, "run_times": {"this_property": ["r²SCAN single point with band energies, 5 runs (3 atoms, 800 k-points): from 9 s (bands at 117 k-points) to 23 s (bands at 320 k-points) on 4 vCPUs (Intel Xeon), summing to 71 s.", "BoltzTraP2, band interpolation and Boltzmann transport, 3 runs (3 atoms, 3 bands): from 3 s (117 irreducible k-points) to 6 s (759 irreducible k-points) on 4 vCPUs (AMD EPYC), summing to 13 s.", "Together these used 5.6 vCPU-minutes."]}}